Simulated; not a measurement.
{"formula": "Nd3InN", "space_group": "Pm-3m", "property": "optical response and colour of a metal", "method": {"name": "r²SCAN", "program": "our DFT code", "known_error": "In our tests on 21 metals, its reflectance near 633 nm missed the measured one by 4 percentage points in the median, but by 19 to 28 in copper, TiN and AuAl₂, and in an earlier test by 38 in VN."}, "notes": ["The spectrum is that of independent particles, without local fields or spin–orbit coupling. The free electrons' damping isn't calculated, but taken as 0.1 eV. The transitions between bands are smeared by 0.1 eV, and their lifetimes, which would smooth peaks and dips, are left out.", "A reflectance is a flat surface's at normal incidence, and the colour is that of its mirror reflection in daylight. They and ε are means over polarisations. The film is free-standing and has that mean ε, and the sunlight is AM1.5G. The sphere is far smaller than the wavelength, and a value for a range is a mean over photon energy.", "The 4f electrons of Nd are held in the core, so every transition from or to them is missing.", "The lowest plasmon is taken as the first energy at which ε₁ rises through zero with an ε₂ under 2, or under 5 if that zero is sharp. The strongest peak of energy loss can lie far higher.", "The remaining notes are on the crystal's structure and ground state.", "Nd is calculated as trivalent, with its 4f electrons held in the core, so their moment and levels are left out. Its PAW file is pslibrary's, regenerated with an added f projector that was set by agreement with VASP."], "values": {"unscreened_plasma_energy_of_free_electrons_eV": 3.2, "lowest_plasmon_eV": 0.65, "interband_onset_eV": 0.79, "width_of_clear_window_above_plasmon_eV": 0.14, "reflectance_percent": {"450 nm": 51, "550 nm": 56, "633 nm": 60, "650 nm": 58}, "permittivity_at_633_nm": {"ε1": 3.5, "ε2": 33}, "interband_ε2": {"0.5 eV": 0.04, "0.75 eV": 0.45, "1 eV": 8.9, "1.25 eV": 18, "1.5 eV": 20, "2 eV": 32, "3 eV": 11, "5 eV": 8.0}, "colour_CIELAB": {"L*": 80, "a*": 2, "b*": 6, "C*": 6}, "sunlight_absorbed_by_an_opaque_piece_percent": 49, "daylight_through_a_10_nm_film_percent": 22, "absorption_of_a_small_sphere_in_water_um2_per_um3": {"400 to 700 nm": 17, "700 to 1350 nm": 3.1}, "mean_interband_ε2_from_800_to_2500_nm": 9.7}, "structure": {"cell": {"a": 5.027}, "sites": [["Nd", "3c", 0, 0.5, 0.5], ["In", "1a", 0, 0, 0], ["N", "1b", 0.5, 0.5, 0.5]], "relaxed_in": "r²SCAN", "starting_structure": "a measured one from the Crystallography Open Database"}, "ground_state": {"method": "r²SCAN", "program": "our DFT code", "energy_above_hull_meV_per_atom": 0, "magnetic_order_without_4f_moments": "none"}, "notes_on_the_results": {"notes": ["With the transitions between bands, the lowest plasmon lies at 0.65 eV, where the mean ε₁ rises through zero and ε₂, with the free electrons' part, is 3.6. With such a loss a zero counts only if its width is under a fifth of its energy, and this one's width is 0.08 eV, which depends on the assumed damping.", "Up to 8 eV, the mean ε₂ of the transitions between bands has local peaks of 32 at 1.9 eV and 9.5 at 4.0 eV. It first reaches 1 at 0.79 eV. It stays under 1 from the plasmon up to 0.79 eV, which is a clear window of 0.14 eV.", "Between 0.5 and 5 eV, a small sphere of it in water absorbs with its most prominent peak at 3.27 eV, where its cross-section for each volume is 57 μm² per μm³ and ε is −2.0 + 5.8i. The sphere's plasmon needs ε₁ near −3.5 and a small ε₂."]}, "run_times": {"this_property": ["Our DFT code, r²SCAN single point with independent-particle optics (5 atoms, 500 k-points, 51 empty bands): 88 s on 4 vCPUs (AMD EPYC)."]}}